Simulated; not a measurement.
{"formula": "CrRuGa", "space_group": "I4mm", "property": "plasma frequency and Fermi velocity", "method": {"name": "r²SCAN", "program": "The DFT code and BoltzTraP2 26.3.1", "known_error": "In our tests on 28 metals, its plasma frequencies missed the measured ones by 13% in the median and were mostly too high, most of all in the magnets Fe and FeSn, at 1.7 and 2.6 times the measured."}, "notes": ["BoltzTraP2 interpolated the bands from 400 irreducible k-points. The sums over the Fermi surface are at 300 K, without spin–orbit coupling, averaged over magnetic domains. The plasma frequency is Drude's, unscreened. All electrons are taken to have one mean free path λ, which isn't calculated. Correlations that make electrons heavier are left out.", "These are the figures of the magnetic order that is given, and can change much with that order.", "The remaining notes are on the crystal's structure and ground state.", "r²SCAN puts the magnetic metals Cr, Fe and Co too low in energy beside many of their compounds, so one that has been made can seem unstable, most of all where that element is among its competing phases.", "r²SCAN can give a metal moments that are too large, or that the real one lacks, and can choose the wrong order.", "r²SCAN's large moments on Cr made several metals' volumes over 5% too large in our tests."], "values": {"plasma_frequency_eV": 3.69, "rms_fermi_velocity_1e5_m_per_s": 3.51, "resistivity_times_mean_free_path_1e-16_ohm_m2": 13.1, "lowest_plasma_frequency_eV": 2.74, "highest_plasma_frequency_eV": 4.08, "resistivity_times_mean_free_path_along_best_axis_1e-16_ohm_m2": 10.8, "resistivity_times_mean_free_path_along_worst_axis_1e-16_ohm_m2": 22.4}, "structure": {"cell": {"a": 3.052, "c": 8.742}, "sites": [["Cr", "2a", 0, 0, 0], ["Ru", "2a", 0, 0, 0.3328], ["Ga", "2a", 0, 0, 0.6719]], "relaxed_in": "r²SCAN", "starting_structure": "a calculated one from the Alexandria database"}, "ground_state": {"method": "r²SCAN", "program": "dft", "energy_above_hull_meV_per_atom": 72, "magnetic_order": "antiferromagnetic"}, "notes_on_the_results": {"notes": ["The plasma frequency is 4.08 eV in the ab plane and 2.74 along c, with a root mean square of 3.69. On their own k-mesh, these sums have 0.57 states per eV and atom at the Fermi level.", "The resistivity times λ is 10.8 × 10⁻¹⁶ Ω m² in the ab plane and 22.4 along c, with a harmonic mean of 13.1."]}, "run_times": {"this_property": ["r²SCAN single point with band energies, 3 runs (6 atoms, 1,024 k-points, spin-polarised): from 12 s (bands at 156 k-points) to 23 s (bands at 400 k-points) on 16 vCPUs, summing to 53 s.", "BoltzTraP2, band interpolation and Boltzmann transport, 2 runs (6 atoms, 6 bands): 5 s (156 irreducible k-points) and 6 s (400 irreducible k-points) on 4 vCPUs (AMD EPYC).", "Together these used 15 vCPU-minutes."]}}